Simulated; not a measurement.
{"formula": "Pb3MgBr8", "space_group": "R-3m", "property": "refractive index and optical absorption", "method": {"name": "r²SCAN+rVV10 by independent particles, moved to HSE06's gap, without excitons, local fields, phonons or spin–orbit coupling", "program": "dft", "known_error": "In our tests on 54 crystals with direct gaps over 1.2 eV, it missed the refractive index measured below the gap by 3% on average, while Abbe numbers were about a quarter too high, and absorption near the edge was often only half the measured."}, "notes": ["Local fields would lower the index and the absorption most for light polarised perpendicular to its layers. In our tests on four layered semiconductors, that index less the one within the layers was 0.2 to 0.6 too high, so a large birefringence may be half the real one, and a small one many times too small or of the wrong sign. If p, d or f levels of Pb form a band edge, spin–orbit coupling mixes them, which can brighten a weak or forbidden transition, though not one that parity forbids, and can shrink the spread between polarisations.", "The onsets share the error of HSE06's gap. In our tests on ten halides of Tl or Pb, HSE06 without spin–orbit coupling missed the measured gap by 0.3 eV on average, either way.", "In our tests on five halides of Tl or Pb, HSE06's gap with the coupling was 0.4 to 1.0 eV narrower than the measured one.", "Coordinates of k are in the reciprocal axes of the conventional cell.", "The remaining notes are on the crystal's structure and ground state.", "Without spin–orbit coupling, the gap in r²SCAN+rVV10 of a halide of Tl or Pb is typically about 10% too narrow.", "With spin–orbit coupling a gap in r²SCAN+rVV10 is usually too narrow, so it needn't be nearer the real one than the gap without."], "caution": "Some of these results are doubtful; see the notes after them.", "structure": {"cell": {"a": 8.564, "c": 18.965}, "sites": [["Pb", "9d", 0.5, 0, 0.5], ["Mg", "3b", 0, 0, 0.5], ["Br", "6c", 0, 0, 0.2567], ["Br", "18h", 0.1498, 0.8502, 0.5828]], "relaxed_in": "r²SCAN+rVV10", "starting_structure": "a calculated one from the Alexandria database"}, "values": {"refractive_index_at_long_wavelengths": 2.11, "electronic_permittivity": 4.46, "refractive_index_at_589_nm": 2.2, "refractive_index_at_589_nm_by_polarisation": {"across c": 2.24, "along c": 2.13}, "birefringence_at_long_wavelengths": 0.091, "birefringence_at_589_nm": 0.104, "abbe_number": 17, "onset_of_direct_absorption_at_1_per_μm_eV": 3.89, "onset_above_band_gap_eV": 0.22, "onset_of_direct_absorption_at_10_per_μm_eV": 4.51, "direct_absorption_at_589_nm_per_μm": 0, "efficiency_of_an_ideal_solar_cell_0.5_μm_thick_by_direct_absorption_percent": 0.3}, "ground_state": {"method": "r²SCAN+rVV10", "program": "dft", "energy_above_hull_meV_per_atom": 48, "magnetic_order": "none"}, "notes_on_the_results": {"notes": ["Every transition is moved up by 0.48 eV, which makes the least direct gap 3.70 eV, as in HSE06. The band gap in HSE06 is 3.67 eV, and without phonons nothing is absorbed between the two.", "The transition across r²SCAN+rVV10's least direct gap, at the zone-boundary point k = (0, 0, 1.5), is weak: its Kane energy 2|p|²/m is 0.58 eV, as a mean over polarisations (0.00 across c and 1.7 along c). The first transition at that point whose mean Kane energy is 1 eV or more lies 1.08 eV higher.", "Some polarisation reaches 1 per μm at 3.73 eV, and at 4.18 eV all of them do, a spread of 0.45 eV. By axis, it is first reached at 4.18 eV across c and 3.73 eV along c.", "Up to 11 eV, the mean ε₂, smoothed by 0.1 eV, has peaks of 11 at 5.7 eV and 4.0 at 10.3 eV.", "Spin–orbit coupling, which is left out, narrows the least direct gap by 0.52 eV, and may move the onsets by as much. A solar cell's efficiency could be far from this one."]}, "run_times": {"this_property": ["HSE06 single point with band energies (12 atoms, 16 k-points, bands at 4 k-points): 20 s on 16 vCPUs (AMD EPYC).", "r²SCAN+rVV10 single point with independent-particle optics (12 atoms, 50 k-points, 124 bands, k·p interpolation between the k-points): 65 s on 4 vCPUs (Intel Xeon).", "r²SCAN+rVV10 single point with independent-particle optics (12 atoms, 50 k-points, 1 k-point for the optics, 29 empty bands): 35 s on 4 vCPUs (Intel Xeon).", "Together these used 12 vCPU-minutes."]}}